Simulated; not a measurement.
{"formula": "Sr2GaSiP", "space_group": "P2_1/m", "property": "point defect", "of": {"defect": "B on Si's site"}, "method": {"name": "HSE06 supercell at one k-point, with the atoms held where r²SCAN+rVV10 left them after a search in PBEsol, and corrected for its size", "program": "VASP 6.6.1, with our DFT code for the band gap and the permittivities, and pydefect 0.10.1 for the correction"}, "notes": ["Charges from +1 to −1 were calculated, in a supercell of 50 atoms whose images lie 10.9 Å apart. There, at one mean-value k-point, away from Γ, VASP relaxed nine defect structures with PBEsol, and then, with r²SCAN+rVV10, the best at each charge that the defect held. A relaxation stops, often at its first step in the second functional, once it is predicted to gain under 4 meV more in the first or 8 meV in the second, and that gain is counted. One that runs out of steps may have up to 50 meV left. The size correction (after Kumagai and Oba) uses a static permittivity of 17 to 26 by axis.", "Only the nearest neighbours are listed, so longer bonds may be left out."], "caution": "Some of these results are doubtful; see the notes after them.", "structure": {"cell": {"a": 7.446, "b": 4.199, "c": 9.317, "beta": 107.5}, "sites": [["Sr", "2e", 0.1842, 0.25, 0.4029], ["Sr", "2e", 0.231, 0.25, 0.964], ["Ga", "2e", 0.5024, 0.25, 0.7344], ["Si", "2e", 0.68, 0.25, 0.3004], ["P", "2e", 0.823, 0.25, 0.8232]], "relaxed_in": "r²SCAN+rVV10", "starting_structure": "a calculated one from the Alexandria database"}, "values": {"host_band_gap_eV": 0.44, "stable_charges": [0, -1], "transition_levels": [{"charges": "0/-1", "above_valence_band_eV": 0.32, "below_conduction_band_eV": 0.13}]}, "ground_state": {"method": "r²SCAN+rVV10", "program": "our DFT code", "energy_above_hull_meV_per_atom": 102, "magnetic_order": "none"}, "notes_on_the_results": {"notes": ["VASP then ran HSE06 on three of the defect's structures and on the perfect cell, with the atoms held. Those are the states that were stable in r²SCAN or might become so, and the hybrid hasn't tested any other charge. The valence-band top is the perfect cell's highest level, moved by r²SCAN's step from its k-point to the true top, and the gap of 0.4 eV is HSE06's by our DFT code.", "As the Fermi level rises through the gap, the defect's charge goes from 0 to −1. (0/−1) lies 0.32 eV above the valence-band top and 0.13 eV below the conduction-band bottom. No positive state was found to be stable in the gap (though the crossing (+1/0) lies only 0.09 eV inside the valence band).", "Counting from the valence-band top, the study from r²SCAN+rVV10's energies, in the same gap, has (0/−1) at 0.33 eV.", "At a charge of −1, it has 2 Ga at 2.13 Å and 4 Sr at 3.24 to 3.48 Å, where Si had 2 Ga at 2.47 Å and 4 Sr at 3.38 to 3.45 Å. At a charge of 0, with one unpaired electron and 61% of the atoms' spin on one B, it has 2 Ga at 2.10 Å and 4 Sr at 3.51 to 3.55 Å, where Si had 2 Ga at 2.47 Å and 4 Sr at 3.38 to 3.45 Å, and lies 0.5 Å off the site.", "Not every starting structure settled in the search for a distortion that traps a hole at a charge of −1, so a lower state at a charge of 0 may have been missed.", "The remaining notes are on the crystal's structure and ground state.", "In r²SCAN+rVV10, a gap as narrow as this crystal's is often half the real one, or less."], "on_the_method": {"known_error": "Only two deep acceptors' levels were checked, which were 0.06 and 0.13 eV deeper than measured."}}, "run_times": {"this_property": ["Our DFT code, r²SCAN single point, 2 runs (10 atoms): 6 s (36 k-points) and 14 s (144 k-points) on 4 vCPUs (AMD EPYC).", "Our DFT code, r²SCAN single point with band energies (10 atoms, 90 k-points, bands at 157 k-points): 9 s on 16 vCPUs (AMD EPYC).", "Our DFT code, r²SCAN single point with band energies, 2 runs (10 atoms): 15 s (90 k-points, bands at 35 k-points) and 36 s (72 k-points, bands at 4 k-points) on 4 vCPUs.", "Our DFT code, HSE06 single point with band energies, 4 runs (10 atoms, 70 k-points): from 1.9 min (bands at 4 k-points) to 9.0 min (bands at 8 k-points) on 16 vCPUs, summing to 18 min.", "Our DFT code, r²SCAN DFPT Γ-point phonons, permittivity and Born charges with their ground state (10 atoms, 144 k-points, further k-points of its own for the field's response): 3.4 min on 16 vCPUs (AMD EPYC).", "pydefect, finite-size charge corrections, 16 runs: 2 to 4 s each on 4 vCPUs, summing to 41 s.", "Its runs, timed or not, include those on the perfect crystal, and the semilocal search for the defect's structures."]}}